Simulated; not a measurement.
{"material": "Mg₀.₃₁₂₅Cd₀.₁₂₅Zn₀.₅₆₂₅O/ZnO on GaN(0001)", "family": "junctions of wurtzite nitrides and oxides", "design": {"substrate": "GaN", "face": "0001", "first": "Mg0.3125Cd0.125Zn0.5625O", "second": "ZnO"}, "junction": "Mg₀.₃₁₂₅Cd₀.₁₂₅Zn₀.₅₆₂₅O/ZnO on GaN(0001)", "substrate": "GaN", "face": "0001", "method": "VASP. Each layer is strained to the substrate's lattice and relaxed in r²SCAN+rVV10. Its band edges are HSE06's, plus the shift that spin–orbit coupling gives the valence edge in r²SCAN. A superlattice of the two, relaxed in r²SCAN, lines them up. An alloy's conduction edge is the centre of its lowest unfolded valley.", "check_against_measurements": {"summary": "Against ten measured wurtzite junctions, all with GaN or ZnO as one side, changes in the barrier for holes were worse than predicting none. That comes from ScAlN on GaN, which missed a second-hand value (Jin et al., 2020, as quoted by Lonergan et al., 2026) by 0.79 eV. Our DFT code gives the same barrier within 0.01, and the cause is unchecked. Scandium was left out of these rules after that was seen. The other nine missed by 0.07 on average, where their measured barriers average only 0.11 and none is over 0.25, so they miss the bar too. Of four barriers for electrons, two came out at about half the measured value, and one at over twice it. Larger barriers are unchecked, and the gaps weren't scored.", "properties": {"barrier for electrons": {"bar": "missed, with only four measured junctions against the six needed, which were 0.18 eV off on barriers that average 0.33", "least_change_taken_as_resolved": "0.35 eV"}, "barrier for holes": {"bar": "missed, with an error in a change of 0.25 eV, or 0.09 without one junction with scandium, where predicting no change has 0.17 and the bar is half of that", "least_change_taken_as_resolved": "0.35 eV"}}, "failed": {"barrier for holes, counting one junction with scandium, which was then left out of the family": "an error in a change of 0.25 eV, against a bar of 0.09 and 0.17 for predicting no change"}}, "limits": "The atoms are at rest and the interfaces abrupt. Each layer is taken as coherent and uniform, whether or not it could be grown so. This method's gaps are mostly too small, by up to about 0.3 eV in cubic III–V compounds, 0.5 in cubic II–VI ones and 0.9 in ZnO, so it can close a narrow gap that is really open. On this polar face the layers' polarisation gives them fields. The barriers are the steps at the interfaces, without those. An alloy's small cell can split its top valence bands without any strain, which lifts its valence edge. The small cell also mixes the valleys, so the conduction edge can lie 0.3 eV above the cell's lowest level, and is then uncertain by about 0.1. The line-up is the mean over two cuts of the alloy's cell, of which the first is shown.", "definition": "A barrier is the step in energy that a carrier meets in passing from the first layer into the second, as the mean of the superlattice's two interfaces. For electrons it is the second layer's conduction edge less the first's, and for holes the first layer's valence edge less the second's.", "barriers_eV": {"HSE06": {"electrons": -0.08, "holes": -0.11}, "HSE06 with spin–orbit coupling": {"electrons": -0.08, "holes": -0.121}}, "alignment_as_calculated": "of type I, with both carriers in the second layer, though its smaller barrier is near enough to zero for the method's error to change the type", "fields_along_0001_in_the_superlattices_layers_MV_per_cm": [-1.0, 1.7], "first_layer": {"material": "Mg0.3125Cd0.125Zn0.5625O", "cell": "one special quasirandom structure of 32 atoms", "unstrained_a_by_Vegards_law_A": 3.276, "mean_strain_in_plane_percent": -2.87, "strain_along_growth_axis_percent": 2.44, "mean_tensile_stress_in_plane_GPa": -6.6, "mean_bond_lengths_A": {"Cd–O": 2.143, "Mg–O": 1.95, "Zn–O": 1.961}, "band_gap_eV": {"HSE06": 2.666, "HSE06 with spin–orbit coupling": 2.659}, "HSE06_valleys_above_conduction_edge_eV": {"Γ": [0.0], "U": [4.42, 4.35, 4.42], "M": [5.07, 5.04, 5.07], "K": [5.71]}, "r2SCAN_splitting_of_top_two_valence_bands_by_strain_and_the_cells_low_symmetry_eV": 0.034, "structure_before_relaxing": {"cell_A": [[6.364, 0.0, 0.0], [-3.182, 5.511, 0.0], [0.0, 0.0, 10.758]], "symbols": ["Cd", "O", "Zn", "O", "Mg", "O", "Zn", "O", "Zn", "O", "Cd", "O", "Mg", "O", "Zn", "O", "Mg", "O", "Zn", "O", "Zn", "O", "Zn", "O", "Zn", "O", "Mg", "O", "Mg", "O", "Zn", "O"], "positions_A": [[0.0, 1.837, 1.345], [0.0, 1.837, 3.362], [1.591, 0.919, 4.034], [1.591, 0.919, 0.672], [0.0, 1.837, 6.724], [0.0, 1.837, 8.741], [1.591, 0.919, 9.414], [1.591, 0.919, 6.052], [-1.591, 4.593, 1.345], [-1.591, 4.593, 3.362], [0.0, 3.674, 4.034], [0.0, 3.674, 0.672], [-1.591, 4.593, 6.724], [-1.591, 4.593, 8.741], [0.0, 3.674, 9.414], [0.0, 3.674, 6.052], [3.182, 1.837, 1.345], [3.182, 1.837, 3.362], [4.773, 0.919, 4.034], [4.773, 0.919, 0.672], [3.182, 1.837, 6.724], [3.182, 1.837, 8.741], [4.773, 0.919, 9.414], [4.773, 0.919, 6.052], [1.591, 4.593, 1.345], [1.591, 4.593, 3.362], [3.182, 3.674, 4.034], [3.182, 3.674, 0.672], [1.591, 4.593, 6.724], [1.591, 4.593, 8.741], [3.182, 3.674, 9.414], [3.182, 3.674, 6.052]]}, "structure_after_relaxing": {"cell_A": [[6.364, 0.0, 0.0], [-3.182, 5.511, 0.0], [0.0, 0.0, 10.83]], "symbols": ["Cd", "O", "Zn", "O", "Mg", "O", "Zn", "O", "Zn", "O", "Cd", "O", "Mg", "O", "Zn", "O", "Mg", "O", "Zn", "O", "Zn", "O", "Zn", "O", "Zn", "O", "Mg", "O", "Mg", "O", "Zn", "O"], "positions_A": [[-0.0, 1.836, 1.463], [-0.0, 1.76, 3.603], [1.643, 0.908, 4.145], [1.702, 0.896, 0.563], [-0.0, 1.783, 6.794], [-0.0, 1.815, 8.76], [1.601, 0.916, 9.458], [1.596, 0.864, 6.114], [-1.6, 4.614, 1.288], [-1.708, 4.679, 3.249], [0.0, 3.811, 4.206], [0.0, 3.788, 0.552], [-1.622, 4.557, 6.84], [-1.622, 4.583, 8.782], [-0.0, 3.671, 9.426], [0.0, 3.652, 6.345], [3.182, 1.826, 1.363], [3.182, 1.851, 3.351], [4.721, 0.908, 4.145], [4.662, 0.896, 0.563], [3.182, 1.84, 6.759], [3.182, 1.85, 8.725], [4.763, 0.916, 9.458], [4.768, 0.864, 6.114], [1.6, 4.614, 1.288], [1.708, 4.679, 3.249], [3.182, 3.688, 4.026], [3.182, 3.643, 0.658], [1.621, 4.557, 6.84], [1.622, 4.583, 8.782], [3.182, 3.656, 9.527], [3.182, 3.679, 6.015]]}}, "second_layer": {"material": "ZnO", "cell": "four atoms", "unstrained_a_by_Vegards_law_A": 3.228, "mean_strain_in_plane_percent": -1.43, "strain_along_growth_axis_percent": 1.45, "mean_tensile_stress_in_plane_GPa": -3.3, "mean_bond_lengths_A": {"Zn–O": 1.96}, "band_gap_eV": {"HSE06": 2.476, "HSE06 with spin–orbit coupling": 2.459}, "HSE06_valleys_above_conduction_edge_eV": {"Γ": [0.0], "U": [4.8, 4.8, 4.8], "M": [5.43, 5.43, 5.43], "K": [6.59]}, "r2SCAN_splitting_of_top_two_valence_bands_eV": 0.031, "structure_before_relaxing": {"cell_A": [[3.182, 0.0, 0.0], [-1.591, 2.756, 0.0], [0.0, 0.0, 5.259]], "symbols": ["Zn", "O", "Zn", "O"], "positions_A": [[0.0, 1.837, 1.315], [0.0, 1.837, 3.287], [1.591, 0.919, 3.944], [1.591, 0.919, 0.657]]}, "structure_after_relaxing": {"cell_A": [[3.182, 0.0, 0.0], [-1.591, 2.756, 0.0], [0.0, 0.0, 5.29]], "symbols": ["Zn", "O", "Zn", "O"], "positions_A": [[0.0, 1.837, 1.333], [0.0, 1.837, 3.295], [1.591, 0.919, 3.978], [1.591, 0.919, 0.651]]}}, "superlattice_before_relaxing": {"cell_A": [[6.364, 0.0, 0.0], [-3.182, 5.511, 0.0], [0.0, 0.0, 32.114]], "symbols": ["Cd", "O", "Zn", "O", "Mg", "O", "Zn", "O", "Zn", "O", "Cd", "O", "Mg", "O", "Zn", "O", "Mg", "O", "Zn", "O", "Zn", "O", "Zn", "O", "Zn", "O", "Mg", "O", "Mg", "O", "Zn", "O", "Cd", "O", "Zn", "O", "Zn", "O", "Cd", "O", "Mg", "O", "Zn", "O", "Zn", "O", "Mg", "O", "Zn", "O", "Zn", "O", "Zn", "O", "Zn", "O", "Zn", "O", "Zn", "O", "Zn", "O", "Zn", "O", "Zn", "O", "Zn", "O", "Zn", "O", "Zn", "O", "Zn", "O", "Zn", "O", "Zn", "O", "Zn", "O", "Zn", "O", "Zn", "O", "Zn", "O", "Zn", "O", "Zn", "O", "Zn", "O", "Zn", "O", "Zn", "O"], "positions_A": [[-0.0, 1.836, 1.463], [-0.0, 1.76, 3.603], [1.643, 0.908, 4.145], [1.702, 0.896, 0.563], [-0.0, 1.783, 6.794], [0.0, 1.815, 8.76], [1.601, 0.916, 9.458], [1.596, 0.864, 6.114], [-1.6, 4.614, 1.288], [-1.708, 4.679, 3.249], [0.0, 3.811, 4.206], [0.0, 3.788, 0.552], [-1.622, 4.557, 6.84], [-1.622, 4.583, 8.782], [-0.0, 3.671, 9.426], [0.0, 3.652, 6.345], [3.182, 1.826, 1.363], [3.182, 1.851, 3.351], [4.721, 0.908, 4.145], [4.662, 0.896, 0.563], [3.182, 1.84, 6.759], [3.182, 1.85, 8.725], [4.763, 0.916, 9.458], [4.768, 0.864, 6.114], [1.6, 4.614, 1.288], [1.708, 4.679, 3.249], [3.182, 3.688, 4.026], [3.182, 3.643, 0.658], [1.621, 4.557, 6.84], [1.622, 4.583, 8.782], [3.182, 3.656, 9.527], [3.182, 3.679, 6.015], [-0.0, 1.836, 12.293], [-0.0, 1.76, 14.433], [1.643, 0.908, 14.976], [1.702, 0.896, 11.393], [-1.6, 4.614, 12.118], [-1.708, 4.679, 14.08], [0.0, 3.811, 15.037], [0.0, 3.788, 11.382], [3.182, 1.826, 12.193], [3.182, 1.851, 14.181], [4.721, 0.908, 14.975], [4.662, 0.896, 11.393], [1.6, 4.614, 12.118], [1.708, 4.679, 14.08], [3.182, 3.688, 14.856], [3.182, 3.643, 11.488], [0.0, 1.837, 17.578], [0.0, 1.837, 19.541], [1.591, 0.919, 20.223], [1.591, 0.919, 16.896], [0.0, 1.837, 22.868], [0.0, 1.837, 24.83], [1.591, 0.919, 25.513], [1.591, 0.919, 22.186], [0.0, 1.837, 28.158], [0.0, 1.837, 30.12], [1.591, 0.919, 30.802], [1.591, 0.919, 27.475], [-1.591, 4.593, 17.578], [-1.591, 4.593, 19.541], [-0.0, 3.674, 20.223], [-0.0, 3.674, 16.896], [-1.591, 4.593, 22.868], [-1.591, 4.593, 24.83], [-0.0, 3.674, 25.513], [-0.0, 3.674, 22.186], [-1.591, 4.593, 28.158], [-1.591, 4.593, 30.12], [-0.0, 3.674, 30.802], [-0.0, 3.674, 27.475], [3.182, 1.837, 17.578], [3.182, 1.837, 19.541], [4.773, 0.919, 20.223], [4.773, 0.919, 16.896], [3.182, 1.837, 22.868], [3.182, 1.837, 24.83], [4.773, 0.919, 25.513], [4.773, 0.919, 22.186], [3.182, 1.837, 28.158], [3.182, 1.837, 30.12], [4.773, 0.919, 30.802], [4.773, 0.919, 27.475], [1.591, 4.593, 17.578], [1.591, 4.593, 19.541], [3.182, 3.674, 20.223], [3.182, 3.674, 16.896], [1.591, 4.593, 22.868], [1.591, 4.593, 24.83], [3.182, 3.674, 25.513], [3.182, 3.674, 22.186], [1.591, 4.593, 28.158], [1.591, 4.593, 30.12], [3.182, 3.674, 30.802], [3.182, 3.674, 27.475]]}, "superlattice_after_relaxing": {"cell_A": [[6.364, 0.0, 0.0], [-3.182, 5.511, 0.0], [0.0, 0.0, 32.114]], "symbols": ["Cd", "O", "Zn", "O", "Mg", "O", "Zn", "O", "Zn", "O", "Cd", "O", "Mg", "O", "Zn", "O", "Mg", "O", "Zn", "O", "Zn", "O", "Zn", "O", "Zn", "O", "Mg", "O", "Mg", "O", "Zn", "O", "Cd", "O", "Zn", "O", "Zn", "O", "Cd", "O", "Mg", "O", "Zn", "O", "Zn", "O", "Mg", "O", "Zn", "O", "Zn", "O", "Zn", "O", "Zn", "O", "Zn", "O", "Zn", "O", "Zn", "O", "Zn", "O", "Zn", "O", "Zn", "O", "Zn", "O", "Zn", "O", "Zn", "O", "Zn", "O", "Zn", "O", "Zn", "O", "Zn", "O", "Zn", "O", "Zn", "O", "Zn", "O", "Zn", "O", "Zn", "O", "Zn", "O", "Zn", "O"], "positions_A": [[0.0, 1.83, 1.495], [0.0, 1.77, 3.634], [1.648, 0.919, 4.151], [1.701, 0.895, 0.601], [-0.0, 1.796, 6.777], [0.0, 1.815, 8.739], [1.6, 0.914, 9.426], [1.595, 0.875, 6.119], [-1.612, 4.617, 1.32], [-1.716, 4.687, 3.278], [0.0, 3.822, 4.212], [0.0, 3.794, 0.621], [-1.621, 4.571, 6.83], [-1.623, 4.581, 8.766], [0.0, 3.67, 9.401], [0.0, 3.665, 6.351], [3.182, 1.83, 1.373], [3.182, 1.869, 3.36], [4.716, 0.919, 4.151], [4.663, 0.895, 0.601], [3.182, 1.85, 6.753], [3.182, 1.851, 8.715], [4.764, 0.914, 9.426], [4.769, 0.875, 6.119], [1.612, 4.617, 1.32], [1.716, 4.687, 3.278], [3.182, 3.699, 4.047], [3.182, 3.645, 0.672], [1.621, 4.571, 6.83], [1.623, 4.581, 8.766], [3.182, 3.656, 9.506], [3.182, 3.692, 6.023], [-0.0, 1.829, 12.241], [-0.0, 1.771, 14.381], [1.642, 0.92, 14.907], [1.706, 0.888, 11.363], [-1.6, 4.608, 12.087], [-1.703, 4.683, 14.048], [-0.0, 3.809, 15.011], [-0.0, 3.786, 11.356], [3.182, 1.819, 12.151], [3.182, 1.87, 14.132], [4.721, 0.92, 14.907], [4.658, 0.888, 11.363], [1.6, 4.608, 12.087], [1.703, 4.682, 14.048], [3.182, 3.705, 14.807], [3.182, 3.636, 11.466], [-0.0, 1.767, 17.59], [0.0, 1.81, 19.556], [1.599, 0.922, 20.248], [1.611, 0.888, 16.878], [0.0, 1.84, 22.877], [-0.0, 1.837, 24.835], [1.588, 0.916, 25.522], [1.595, 0.918, 22.203], [0.0, 1.838, 28.166], [0.0, 1.842, 30.125], [1.6, 0.918, 30.778], [1.588, 0.917, 27.478], [-1.645, 4.585, 17.629], [-1.611, 4.594, 19.577], [0.0, 3.664, 20.2], [0.0, 3.66, 17.151], [-1.583, 4.589, 22.878], [-1.588, 4.592, 24.835], [-0.0, 3.672, 25.524], [0.0, 3.67, 22.171], [-1.594, 4.59, 28.158], [-1.601, 4.588, 30.111], [0.0, 3.686, 30.79], [0.0, 3.673, 27.479], [3.182, 1.849, 17.564], [3.182, 1.841, 19.527], [4.765, 0.922, 20.248], [4.753, 0.888, 16.878], [3.182, 1.832, 22.897], [3.182, 1.833, 24.848], [4.776, 0.916, 25.522], [4.769, 0.918, 22.203], [3.182, 1.841, 28.146], [3.182, 1.85, 30.095], [4.764, 0.918, 30.778], [4.776, 0.917, 27.478], [1.645, 4.586, 17.629], [1.611, 4.594, 19.577], [3.182, 3.66, 20.269], [3.182, 3.67, 16.786], [1.583, 4.589, 22.878], [1.588, 4.592, 24.835], [3.182, 3.676, 25.513], [3.182, 3.668, 22.217], [1.594, 4.59, 28.158], [1.601, 4.588, 30.111], [3.182, 3.671, 30.817], [3.182, 3.677, 27.466]]}, "run_times": ["r²SCAN+rVV10 relaxation of a strained layer in VASP, 2 runs (4 to 32 atoms): 108 to 4,092 s each on 16 vCPUs (AMD EPYC).", "r²SCAN and HSE06 levels of a strained layer in VASP, 2 runs (4 to 32 atoms): 408 to 2,956 s each on 16 vCPUs (AMD EPYC).", "r²SCAN levels of a strained layer, without and with spin–orbit coupling, in VASP, 2 runs (4 to 32 atoms): 99 to 1,009 s each on 16 vCPUs (AMD EPYC).", "r²SCAN relaxation of the superlattice in VASP, 2 runs (96 atoms): 2,410 to 4,041 s each on 60 vCPUs (AMD EPYC)."]}